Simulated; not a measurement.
{"formula": "ZrSi2", "space_group": "Cmcm", "property": "the elastic constants, and the bulk, shear and Young's moduli, in a hybrid", "method": {"name": "small strains in a hybrid, starting from the crystal as relaxed in r²SCANh", "program": "dft", "run_in": "r²SCANh", "as_run": ["The DFT code strained the relaxed crystal in r²SCANh. Its stresses are corrected for a coarse k-mesh by runs of r²SCAN. r²SCAN has next to no gap there, so that correction is rough. With unscreened exchange a metal's shear constants may be further off. In our tests of HSE06 on six metals, a third fewer k-points along each axis of the coarse mesh moved the bulk modulus by up to 1% and the shear modulus by up to 17%."], "by_quantity": ["elastic constant C₁₁, elastic constant C₁₂, elastic constant C₁₃, elastic constant C₃₃, elastic constant C₄₄, elastic constant C₆₆, isotropic Poisson's ratio, isotropic shear modulus, isotropic Young's modulus: r²SCANh; perhaps far from converged in the k-mesh"], "in_general": "The crystal is strained slightly along each independent direction, in the hybrid that relaxed it and its own magnetic order. Each cell's atoms are relaxed on a coarse k-mesh, and r²SCAN's change of stress on a fine one corrects for that, except in a magnetic or correlated insulator, or where a strain nearly closes r²SCAN's gap. The moduli are Hill's means at 0 K. The DFT code relaxes the crystal and each strained cell's atoms, and gives the stresses. Our own scripts combine them and fit the constants.", "caveats": ["A hybrid's shear constants of a metal may be far from converged on this k-mesh, and any instability may be the mesh's. In one test in PBE0, C₁₁ − C₁₂ ran from −29 to +86 GPa over five meshes.", "Those differ slightly, which adds to the error of any difference between the runs, and can by itself fail a check."]}, "values": {"bulk_modulus_in_GPa": 134, "shear_modulus_in_GPa": 105, "Young's_modulus_in_GPa": 250}, "structure": {"cell": {"a": 3.689, "b": 14.813, "c": 3.655}, "sites": [["Zr", "4c", 0, 0.1059, 0.25], ["Si", "4c", 0, 0.448, 0.25], ["Si", "4c", 0, 0.7496, 0.25]], "relaxed_in": "r²SCANh", "starting_structure": "a measured one from the Crystallography Open Database"}, "notes_on_the_results": {"notes": ["The DFT code strained the relaxed crystal in r²SCANh. Its stresses are corrected for a coarse k-mesh by runs of r²SCAN. r²SCAN has next to no gap there, so that correction is rough. With unscreened exchange a metal's shear constants may be further off. In our tests of HSE06 on six metals, a third fewer k-points along each axis of the coarse mesh moved the bulk modulus by up to 1% and the shear modulus by up to 17%.", "Elastic constants in GPa (atoms relaxed under strains of about 2%, x along a and y in the plane of a and b): C₁₁ = 255, C₁₂ = 80.3, C₁₃ = 90.0, C₂₂ = 198, C₂₃ = 64.0, C₃₃ = 312, C₄₄ = 114, C₅₅ = 128, C₆₆ = 119.", "A polycrystal, by Hill's mean: bulk modulus 134 GPa, shear modulus 105 GPa, Young's modulus 250 GPa, Poisson's ratio 0.19.", "Held at the hybrid's lattice and not its own, and with its atoms relaxed, r²SCAN gives a bulk modulus of 134 GPa and a shear modulus of 102 GPa."]}, "run_times": {"this_calculation": ["r²SCAN relaxation in a fixed cell for the elastic constants, 7 runs (6 atoms, 6,156 k-points): from 46 s (4 steps) to 4.0 min (5 steps) on 16 vCPUs, summing to 14 min.", "r²SCANh relaxation in a fixed cell for the elastic constants, 6 runs (6 atoms, 189 k-points): from 1.8 min to 6.0 min (both of those: 4 steps) on 16 vCPUs, summing to 18 min.", "r²SCAN single point for the elastic constants, 6 runs (6 atoms, 189 k-points): 5 s each on 4 vCPUs (AMD EPYC), summing to 30 s.", "r²SCAN single point for the elastic constants, 6 runs (6 atoms, 6,156 k-points): 18 to 49 s each on 16 vCPUs, summing to 3.2 min.", "Together these used 9.6 vCPU-hours."]}}